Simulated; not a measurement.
{"material": "P6₃/m Nb₃Se₄(10-10) on P2₁/m TaS₃(10-2)", "family": "joints between two conductors", "design": {"substrate": "TaS3", "film": "Nb3Se4", "fit": 1}, "method": "One abrupt interface between two stoichiometric slabs in vacuum, at 0 K, with the film strained to the substrate. Each crystal was relaxed beforehand in r²SCAN+rVV10 in VASP. The learned potential PET-MAD ranked its faces and endings, and with D3 chose the arrangement, and but for a ferromagnet set the film's thinning and inner displacements and each slab's far face, which DFT holds as they are. r²SCAN+rVV10 in our DFT code (PAW, 480 eV, dipole correction) relaxed up to 6 Å on each side of the interface, and the same atoms of each slab alone, for up to three pairs of endings. The values are those of the pair with the highest work of separation less what its two cuts cost in the potential.", "check_against_measurements": {"summary": "The works were compared with published values for 30 pairs. The 6 pairs of solid elements, whose values rest on estimated surface energies, were 0.27 J/m² off (root mean square), but the 24 of a metal on a carbide, nitride or boride, mostly measured as liquid drops and then raised by 28% (the median by which the solid metals' calculated surface energies exceed their liquids' measured surface tensions), were 1.3 J/m² too high on average, and their differences hardly beat predicting none (1.15 against 1.26 J/m²). The work functions of 41 faces, nearly all of elements, were 0.31 eV off, and 0.11 eV too low on average. Works between other compounds, and the distance, are unchecked. About a fifth of the library was added after this comparison: most of its magnets, ordered alloys and semimetals, every crystal of over 24 atoms, and those with Pr, Nd or a noble gas.", "properties": {"work of separation": {"bar": "missed, with an error in a change of 1.18 J/m², against a bar of 0.45 and 1.44 for predicting no change", "least_change_taken_as_resolved": "1.45 J/m²"}, "contact potential": {"bar": "missed, with an error in a change of 0.41 eV, against a bar of 0.30 and 0.82 for predicting no change", "least_change_taken_as_resolved": "0.45 eV"}}}, "known_limit": "Where a line on other endings gives only their values, their warnings weren't printed. Such an ending may have a field, charge in its bands, next to no gap or rearranged atoms, as about half of those in a test of junctions did.", "warnings": ["Nothing tests whether the two crystals would react, or whether this interface could be grown. Other faces, endings or oxygen contents can give very different values."], "substrate": {"formula": "TaS3", "space_group": "P2_1/m", "lattice_lengths_A": [9.538, 3.348, 14.719], "face": "(10-2)", "cells_in_the_ending": 1, "outer_planes_before_relaxing": "S, S at 0.7 Å, S₂ at 1.3 Å, Ta₂S₂ at 1.8 Å", "bare_work_function_eV": 4.73}, "film": {"formula": "Nb3Se4", "space_group": "P6_3/m", "lattice_lengths_A": [10.063, 10.063, 3.47], "face": "(10-10)", "cells_in_the_ending": 1, "outer_planes_before_relaxing": "Nb, Se at 0.4 Å, Se at 1.5 Å, Nb at 1.9 Å", "bare_work_function_eV": 3.59}, "fit": "2 cells of Nb₃Se₄(10-10) on 1 of TaS₃(10-2), with [0001] along [010], in 68.0 Å² and 104 atoms; the film is strained by +0.9% and −3.5% in the plane and +1.4% along its normal", "values": {"work_of_separation_J_per_m2": 1.21, "shortest_distance_across_A": 2.57, "contact_potential_eV": -1.15}, "standard_errors": {}, "definitions": {"work_of_separation_J_per_m2": "The energy to part the interface into two relaxed slabs, with the film still strained.", "shortest_distance_across_A": "The shortest distance between an atom of the substrate and one of the film.", "contact_potential_eV": "The film's work function less the substrate's, on the bare faces that join."}, "search": ["the learned potential PET-MAD, with D3's dispersion, relaxed 64 placings of 4 pairs of endings, and has a work of separation of 1.37 J/m² for this one", "TaS₃ ends, before relaxing and in one cell of its face, in S, S at 0.7 Å, S₂ at 1.3 Å, Ta₂S₂ at 1.8 Å", "Nb₃Se₄ ends, before relaxing and in one cell of its face, in Nb, Se at 0.4 Å, Se at 1.5 Å, Nb at 1.9 Å"], "other_endings": ["in the same DFT with TaS₃ ending in S, S₂ at 1.5 Å, TaS at 1.7 Å, which ranks 0.43 J/m² behind: contact potential −1.59 eV and work of separation 0.84 J/m²", "in the same DFT with Nb₃Se₄ ending in Se, Se₂ at 0.5 Å, Nb at 0.9 Å, Nb₂ at 1.9 Å, which ranks 0.90 J/m² behind: contact potential +0.25 eV and work of separation 0.33 J/m²"], "bonding": "shortest distance across 2.57 Å (Nb–S, the film's atom first); contacts within 1.17 times their covalent radii and 0.7 Å of both atoms' shortest: Nb–S 7.4 per nm² at 2.57–2.77 Å, Se–Ta 1.5 per nm² at 2.75 Å", "structure": {"cell_A": [[3.348, 0.0, 0.0], [0.0, 20.3, 0.0], [0.0, 0.0, 43.2]], "symbols": "S S S S S Ta Ta S S S Ta S S Ta S S S Ta Ta S S S S S S S S S S Ta Ta S S S Ta S S Ta S S S Ta Ta S S S S S Se Se Se Nb Nb Nb Nb Se Se Se Nb Se Se Nb Se Se Se Nb Nb Nb Nb Se Se Se Nb Se Se Nb Se Se Se Nb Nb Nb Nb Se Se Se Nb Se Se Nb Se Se Se Nb Nb Nb Nb Se Se Se Nb Se Se Nb", "substrate_atoms": 48, "positions_from_the_learned_potential_A": [[2.51, 4.53, 6.59], [2.51, 2.54, 7.22], [2.52, 9.43, 7.05], [2.52, 12.63, 7.73], [0.84, 6.6, 8.42], [0.84, 4.02, 8.39], [0.84, 10.75, 8.12], [2.51, 20.18, 8.41], [2.51, 17.68, 9.79], [2.52, 11.89, 9.65], [2.51, 7.34, 10.14], [2.51, 4.64, 10.12], [0.84, 2.05, 10.06], [0.84, 19.53, 10.08], [0.84, 15.0, 10.21], [0.84, 9.22, 10.14], [0.84, 6.81, 11.84], [2.51, 16.02, 11.77], [2.51, 2.66, 11.79], [2.51, 0.09, 11.76], [0.84, 14.17, 12.11], [0.84, 17.73, 12.4], [0.84, 4.16, 12.92], [2.51, 11.24, 13.15], [0.84, 2.17, 13.61], [2.51, 9.25, 13.84], [2.51, 15.98, 14.38], [2.51, 19.55, 14.58], [0.84, 13.36, 15.04], [0.84, 10.75, 14.98], [0.84, 17.72, 14.96], [2.51, 6.62, 14.99], [2.51, 4.09, 16.24], [2.51, 18.75, 16.51], [2.51, 14.28, 16.66], [2.51, 11.38, 16.72], [0.83, 8.73, 16.62], [0.83, 5.94, 16.64], [0.84, 1.38, 16.78], [0.84, 16.13, 16.98], [0.83, 13.62, 18.47], [2.51, 2.5, 18.26], [2.51, 9.35, 18.34], [2.51, 6.8, 18.42], [0.84, 0.69, 18.72], [0.84, 4.31, 18.69], [0.83, 10.85, 19.36], [0.84, 8.97, 20.21], [2.51, 7.69, 36.61], [0.84, 4.58, 36.3], [0.83, 0.8, 36.06], [2.51, 2.68, 35.51], [0.83, 8.33, 34.79], [2.51, 5.98, 34.67], [0.83, 1.6, 33.53], [2.51, 3.54, 33.12], [2.51, 19.83, 33.2], [0.84, 6.64, 32.82], [0.83, 8.93, 31.21], [0.83, 1.35, 30.81], [2.51, 7.66, 29.72], [2.51, 0.08, 29.33], [2.51, 2.43, 27.81], [0.83, 9.57, 27.32], [0.83, 5.59, 27.25], [2.51, 7.5, 26.9], [0.83, 3.09, 25.97], [2.51, 0.82, 25.76], [0.83, 6.56, 24.81], [2.51, 8.47, 24.45], [2.51, 4.49, 24.4], [0.83, 1.45, 23.93], [0.83, 3.76, 22.42], [0.83, 6.32, 21.93], [2.51, 2.39, 21.01], [2.51, 4.95, 20.51], [2.51, 17.84, 36.61], [0.84, 14.73, 36.3], [0.83, 10.95, 36.06], [2.51, 12.83, 35.51], [0.83, 18.48, 34.79], [2.51, 16.13, 34.67], [0.83, 11.75, 33.53], [2.51, 13.69, 33.12], [2.51, 9.68, 33.2], [0.84, 16.79, 32.82], [0.83, 19.08, 31.21], [0.83, 11.5, 30.81], [2.51, 17.81, 29.72], [2.51, 10.23, 29.33], [2.51, 12.58, 27.81], [0.83, 19.72, 27.32], [0.83, 15.74, 27.25], [2.51, 17.65, 26.9], [0.83, 13.24, 25.97], [2.51, 10.97, 25.77], [0.83, 16.7, 24.85], [2.51, 18.58, 24.41], [2.51, 14.68, 24.34], [0.83, 11.6, 23.95], [0.83, 13.98, 22.37], [0.83, 16.35, 21.28], [2.51, 12.46, 21.26], [2.51, 14.74, 20.17]], "relaxed_positions_A": [[2.51, 4.53, 6.59], [2.51, 2.54, 7.22], [2.52, 9.43, 7.05], [2.52, 12.63, 7.73], [0.84, 6.6, 8.42], [0.84, 4.02, 8.39], [0.84, 10.75, 8.12], [2.51, 20.18, 8.41], [2.51, 17.68, 9.79], [2.52, 11.89, 9.65], [2.51, 7.34, 10.14], [2.51, 4.64, 10.12], [0.84, 2.05, 10.06], [0.84, 19.53, 10.08], [0.84, 15.0, 10.21], [0.84, 9.22, 10.14], [0.84, 6.81, 11.84], [2.51, 16.02, 11.77], [2.51, 2.66, 11.79], [2.51, 0.09, 11.76], [0.84, 14.17, 12.11], [0.84, 17.73, 12.4], [0.84, 4.16, 12.92], [2.51, 11.24, 13.15], [0.84, 2.17, 13.61], [2.51, 9.25, 13.84], [2.51, 15.97, 14.39], [2.51, 19.57, 14.58], [0.84, 13.36, 15.01], [0.84, 10.75, 14.98], [0.84, 17.72, 14.97], [2.51, 6.67, 14.96], [2.51, 4.15, 16.21], [2.51, 18.78, 16.5], [2.51, 14.29, 16.61], [2.51, 11.38, 16.71], [0.84, 8.74, 16.63], [0.84, 6.01, 16.63], [0.84, 1.42, 16.75], [0.84, 16.15, 17.0], [0.84, 13.64, 18.44], [2.51, 2.57, 18.23], [2.51, 9.37, 18.35], [2.51, 6.83, 18.42], [0.84, 0.75, 18.68], [0.84, 4.36, 18.68], [0.84, 10.88, 19.35], [0.84, 9.02, 20.23], [2.51, 7.74, 36.61], [0.84, 4.63, 36.3], [0.84, 0.85, 36.06], [2.51, 2.72, 35.51], [0.84, 8.37, 34.79], [2.51, 6.03, 34.67], [0.84, 1.65, 33.53], [2.51, 3.59, 33.13], [2.51, 19.87, 33.2], [0.84, 6.68, 32.82], [0.83, 8.97, 31.21], [0.83, 1.39, 30.81], [2.51, 7.7, 29.73], [2.51, 0.12, 29.33], [2.51, 2.48, 27.81], [0.84, 9.62, 27.32], [0.83, 5.63, 27.25], [2.51, 7.54, 26.9], [0.83, 3.13, 25.97], [2.51, 0.86, 25.75], [0.83, 6.59, 24.82], [2.51, 8.5, 24.45], [2.51, 4.53, 24.39], [0.83, 1.49, 23.92], [0.83, 3.79, 22.39], [0.84, 6.36, 21.92], [2.51, 2.44, 20.98], [2.51, 5.0, 20.51], [2.51, 17.89, 36.61], [0.84, 14.78, 36.3], [0.84, 11.0, 36.06], [2.51, 12.87, 35.51], [0.84, 18.52, 34.79], [2.51, 16.18, 34.67], [0.84, 11.8, 33.53], [2.51, 13.74, 33.13], [2.51, 9.72, 33.2], [0.84, 16.83, 32.82], [0.83, 19.12, 31.21], [0.83, 11.54, 30.81], [2.51, 17.85, 29.73], [2.51, 10.27, 29.33], [2.51, 12.63, 27.81], [0.84, 19.77, 27.32], [0.83, 15.78, 27.25], [2.51, 17.69, 26.9], [0.83, 13.28, 25.97], [2.51, 11.02, 25.76], [0.83, 16.76, 24.84], [2.51, 18.64, 24.42], [2.51, 14.74, 24.33], [0.83, 11.68, 23.93], [0.84, 14.04, 22.35], [0.84, 16.43, 21.28], [2.51, 12.54, 21.21], [2.51, 14.83, 20.13]], "largest_force_eV_per_A": 0.035}, "run_times": ["structure search with the learned potential PET-MAD and D3 (104 atoms): 282 s on 16 vCPUs (AMD EPYC).", "r²SCAN+rVV10 relaxation of a slab in our DFT code, 7 runs (48 to 104 atoms): 58 to 514 s each on 16 vCPUs (AMD EPYC, Intel Xeon).", "r²SCAN+rVV10 single point of a slab in our DFT code, 7 runs (48 to 104 atoms): 33 to 213 s each on 16 vCPUs (AMD EPYC, Intel Xeon)."]}